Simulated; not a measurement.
{"formula": "Rh3Bi2Se2", "space_group": "C2/m", "property": "pair of antisites", "of": {"defect": "Bi and Rh on each other's sites", "ends_as": "another defect, in which an exchanged atom lies far from the site that it was given", "charge": 0}, "method": {"name": "r²SCAN supercell, relaxed in a fixed cell", "program": "dft", "known_error": "It wasn't checked against measurement; in our tests larger cells changed it by up to 0.52 eV, and may change it by more where the two atoms aren't neighbours or leave their sites."}, "notes": ["Two nearby atoms of unlike elements, from among Bi and Rh, were exchanged in a supercell of 56 atoms that repeats every 11.5 Å, and all atoms were relaxed in the fixed cell.", "An element's sites are numbered in the order in which the structure lists them.", "The values leave out spin–orbit coupling."], "caution": "Some of these results are doubtful; see the notes after them.", "structure": {"cell": {"a": 11.469, "b": 8.406, "c": 8.357, "beta": 132.49}, "sites": [["Rh", "4e", 0.25, 0.25, 0], ["Rh", "4g", 0, 0.2376, 0], ["Rh", "4i", 0.255, 0, 0.7696], ["Bi", "4i", 0.0087, 0, 0.7617], ["Bi", "4i", 0.4848, 0, 0.213], ["Se", "8j", 0.2181, 0.2796, 0.683]], "relaxed_in": "r²SCAN", "starting_structure": "a calculated one from the Materials Cloud three-dimensional crystals database, as copied in the data set Massive Atomic Diversity"}, "values": {"energy_to_exchange_two_nearby_atoms_eV": 2.91}, "ground_state": {"method": "r²SCAN", "program": "dft", "energy_above_hull_meV_per_atom": 41, "magnetic_order": "none"}, "notes_on_the_results": {"notes": ["The cheapest pair that stays exchanged is Bi1–Rh2 (5.41 Å), whose exchange takes 2.91 eV.", "The exchanged Rh ends 1.7 Å and the exchanged Bi ends 2.3 Å from the site that it was given, so the energy is that of what the swap turns into, and not of a plain pair of antisites. The distances that shorten by 0.4 Å or more, to under 3.6 Å, are 1 Rh–Se from 4.64 to 2.41 Å, 1 Rh–Se from 3.61 to 2.49 Å, 2 Rh–Se from 3.89 to 2.54 Å, 1 Bi–Rh from 4.12 to 2.95 Å, 1 Bi–Rh from 4.03 to 3.25 Å, 1 Bi–Bi from 5.45 to 3.46 Å and 5 more, which may include new bonds. In all, 1 Bi, 1 Rh and 1 Se move by 1.7 to 2.8 Å.", "The swap is set against the supercell relaxed without it, which lies 0.16 eV under the undistorted crystal. One Bi lies 6.6 Å away, about as far as the supercell reaches, yet its bond to one Rh, which is 4.9 Å from the defect, goes from 3.27 to 3.12 Å. So the distortion may be that of the defect and its copies together, and a lone one's may differ. A learned potential (PET-OMat) gave DFT its first guesses, and found no other low minimum by pushing the atoms around this pair, leaving aside any in which it goes back. Also relaxed: Bi1–Rh1 (5.31 Å), 0.12 eV higher; Bi2–Rh1 (5.47 Å), 0.50 eV higher; Bi2–Rh2 (2.91 Å), 0.50 eV higher; Bi2–Rh1 (4.91 Å), 0.62 eV higher; Bi2–Rh3 (2.74 Å), 0.67 eV higher. Part of that comparison is only on the relaxation's coarser k-points. Bi1–Rh3 (2.78 Å), Bi2–Rh3 (2.89 Å), Bi1–Rh2 (2.87 Å), Bi1–Rh1 (2.93 Å), Bi2–Rh1 (2.89 Å) and Bi1–Rh3 (3.27 Å) don't count, since on relaxing one of the two atoms goes back to its own site. But the exchange of Bi1–Rh3 (2.78 Å) then leaves another defect, with an atom of Rh 2.6 Å from the nearest Rh site. That takes only about 1.1 eV, on the relaxation's k-points and with no further check, so the crystal may disorder more easily than its swap suggests. Further pairs were relaxed only with that potential, which puts Bi1–Rh2 (5.04 Å) higher, though it can misrank them, but can't rule out Bi1–Rh1 (5.02 Å)."]}, "run_times": {"this_property": ["The learned potential PET-OMat, relaxations of a supercell with an antisite pair, 2 runs (56 atoms, 7 defect positions): 79 s to 2.0 min each on 16 vCPUs (AMD EPYC).", "r²SCAN relaxation in a fixed cell, 14 runs (56 atoms, 16 k-points): from 88 s (9 steps) to 5.9 min (22 steps) on 16 vCPUs (AMD EPYC), summing to 42 min.", "r²SCAN single point, 31 runs: from 25 s (14 atoms, 500 k-points) to 5.5 min (56 atoms, 5×5×5 k-mesh) on 16 vCPUs, summing to 76 min.", "r²SCAN single point (14 atoms, 4×4×4 k-mesh): 20 s on 4 vCPUs (AMD EPYC).", "Together these used 32 vCPU-hours.", "Its runs, timed or not, include those on the perfect crystal."]}}